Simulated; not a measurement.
{"conductor": "TaP (TaAs type)", "space_group": "I4_1md (109)", "shape": "a free-standing (001) film whose faces are the two unlike sides of one cut, with the upper ending in Ta", "atoms_in_the_bare_cut's_repeat": "Ta4P4", "cover_on_the_upper_face": "N", "nominal_thickness_nm_at_r²SCAN's_lattice": 1.14, "series": ["The (001) films of TaP (TaAs type) whose faces are the two unlike sides of one cut, with the upper ending in Ta, with N on the upper face", "Covers on the 1.14 nm (001) film of TaP (TaAs type) whose faces are the two unlike sides of one cut, with the upper ending in Ta"], "about": "The ballistic conductance counts the channels that are open along the current, with the atoms at rest. It's the most that this perfect periodic structure could pass, with ideal contacts, and isn't a resistivity: a real line conducts far less once it's longer than a mean free path, and roughness can scatter its surface's states most.", "method": "Plane-wave PAW DFT in VASP, in r²SCAN, PBEsol, RPBE and PBEsol+SOC, at 450 eV, with the datasets N, P and Ta_pv, about 13 Å of vacuum and no dipole correction. The structure is r²SCAN's, and in PBEsol and RPBE it's scaled evenly to that method's own bulk volume, without being relaxed again. PBEsol+SOC adds spin–orbit coupling to PBEsol's converged potential, without further self-consistency. The self-consistent run, which gives the work function, has a Gaussian smearing of 0.06 eV, and k-points that span 60 Å or more. In its fixed potential we took the bands and their slopes at 918 k-points in r²SCAN, on a mesh that is 2 times as fine near the Fermi level. Our own script then continued each level linearly across its cell of that mesh, found the chemical potential at 300 K, and averaged the number of open channels over the electrons' energies. The bulk's values are calculated likewise, along the same direction, with our tests' finer mesh and shorter step, which may still leave them a few per cent too high. The nominal thickness is that of a layer that holds the conductor's atoms at the bulk's mean volume for an atom. The adsorption energy is over the bare film and half of a molecule of N2, at 0 K and with no zero-point energy, so a negative one binds. 1 fΩ m² is 10⁻¹⁵ Ω m², and one quantum is 77.5 µS.", "structure_found_by": "It's a flat cut through the crystal. It keeps r²SCAN's bulk lattice along its plane, in the shortest repeat. PBEsol relaxed all its atoms, both as cut and from a shaken start with no symmetry. The shaken one ended no lower, to within 5 meV, so r²SCAN then relaxed the other. Longer repeats and other packings weren't searched, so it needn't be the lowest form, and a real film might reconstruct or break up. One N atom in each repeat was then set on the upper face at 6 places in turn, and the whole film was shaken and relaxed in PBEsol. Those ended up to 0.47 eV apart, and r²SCAN relaxed the lowest, in any symmetry that it nearly had and that cost it no energy. Other coverages, other orders and starts beneath the face weren't tried. The cover has one atom in each repeat of the bare film, or 9.0 per nm². It's perfectly ordered, so it changes the bands but scatters nothing. Its atoms lie 3.3 Å apart, in rows that are 3.3 Å apart and run at 0° to [100] and 90° to [010]. r²SCAN's relaxation has 0.1 eV of smearing, and k-points that span 40 Å or more. With those it also tried a start with parallel moments and one with mixed signs. No moment of 0.1 μB stayed that lowers the cell by 3 meV, so the final runs start with no spin. The bare film, with which it's compared, is magnetic.", "tests": "Our sums gave free electrons' exact conductance within 1% in one, two and three dimensions, but they can miscount at a node or a small gap, usually upwards, unless the mesh there is very fine. Several metals' bulk conductances are within about 1% of those that a second code, our DFT code, gave by another method, and CoSi's and CuAl2's within 3%. A finer mesh moved most tested bulks' by at most about 1%. In seven films, of Cu, Ru, Mo, NiAl, MoP, CoSi and NbAs, a cutoff of 600 eV, 5 Å more vacuum, denser k-points or a finer mesh for the bands moved r²SCAN's conductance by at most 1.1%, its excess energy by 0.4% and its work function by 0.03 eV (0.7%). ", "lab_check": "The conductance hasn't been checked against measurements. The work functions missed our check, on 24 clean faces of ten elements, in films of 1.5 nm or more, against Derry, Kern and Worth's recommended values (as arXiv:1902.07811 quotes them). On average r²SCAN's were 0.28 eV (5.9%) off, PBEsol's 0.20 eV (4.2%) and RPBE's 0.41 eV (8.7%), mostly too low, where our mark was 5%. Their changes between faces were 38 to 43% off, against a mark of 35%, though about 89% had the right sign.", "doubts": ["Some of these results are doubtful; see the notes after them."], "results": {"r²SCAN": {"ballistic_conductance_along": {"[100]": {"in_quanta_of_2e2_over_h_per_nm_of_width": 5.84, "per_area_of_the_cross_section_per_fOhm_m2": 0.397, "the_bulk's_per_fOhm_m2": 0.0484, "over_the_bulk's": 8.21, "over_the_bare_film's": 1.2, "quanta_with_the_chemical_potential_shifted_by_eV": {"-0.2": 8.08, "-0.1": 7.3, "+0.1": 4.48, "+0.2": 3.7}, "conductivity_over_the_bulk's_if_all_states_had_one_lifetime": 6.62}, "[010]": {"in_quanta_of_2e2_over_h_per_nm_of_width": 4.91, "per_area_of_the_cross_section_per_fOhm_m2": 0.334, "the_bulk's_per_fOhm_m2": 0.0484, "over_the_bulk's": 6.9, "over_the_bare_film's": 1.24, "quanta_with_the_chemical_potential_shifted_by_eV": {"-0.2": 7.11, "-0.1": 6.36, "+0.1": 3.54, "+0.2": 2.9}, "conductivity_over_the_bulk's_if_all_states_had_one_lifetime": 4.85}}, "density_of_states_at_the_chemical_potential_per_eV_and_atom_of_the_conductor": 0.353, "the_bulk's_density_of_states": 0.0328, "mean_of_the_two_faces'_work_functions_eV": 6.33, "adsorption_energy_eV_per_atom": -1.16}, "PBEsol": {"lengths_scaled_by": 0.994, "ballistic_conductance_along": {"[100]": {"in_quanta_of_2e2_over_h_per_nm_of_width": 6.18, "per_area_of_the_cross_section_per_fOhm_m2": 0.423, "the_bulk's_per_fOhm_m2": 0.0482, "over_the_bulk's": 8.77, "over_the_bare_film's": 0.601, "quanta_with_the_chemical_potential_shifted_by_eV": {"-0.2": 8.44, "-0.1": 8.25, "+0.1": 4.43, "+0.2": 3.81}, "conductivity_over_the_bulk's_if_all_states_had_one_lifetime": 6.74}, "[010]": {"in_quanta_of_2e2_over_h_per_nm_of_width": 5.09, "per_area_of_the_cross_section_per_fOhm_m2": 0.348, "the_bulk's_per_fOhm_m2": 0.0482, "over_the_bulk's": 7.23, "over_the_bare_film's": 0.785, "quanta_with_the_chemical_potential_shifted_by_eV": {"-0.2": 7.5, "-0.1": 6.54, "+0.1": 3.89, "+0.2": 3.01}, "conductivity_over_the_bulk's_if_all_states_had_one_lifetime": 5.19}}, "density_of_states_at_the_chemical_potential_per_eV_and_atom_of_the_conductor": 0.38, "the_bulk's_density_of_states": 0.0335, "mean_of_the_two_faces'_work_functions_eV": 6.19, "adsorption_energy_eV_per_atom": -1.19}, "RPBE": {"lengths_scaled_by": 1.0073, "ballistic_conductance_along": {"[100]": {"in_quanta_of_2e2_over_h_per_nm_of_width": 5.84, "per_area_of_the_cross_section_per_fOhm_m2": 0.394, "the_bulk's_per_fOhm_m2": 0.0478, "over_the_bulk's": 8.25, "over_the_bare_film's": 0.821, "quanta_with_the_chemical_potential_shifted_by_eV": {"-0.2": 8.08, "-0.1": 7.46, "+0.1": 4.27, "+0.2": 3.6}, "conductivity_over_the_bulk's_if_all_states_had_one_lifetime": 6.52}, "[010]": {"in_quanta_of_2e2_over_h_per_nm_of_width": 4.95, "per_area_of_the_cross_section_per_fOhm_m2": 0.334, "the_bulk's_per_fOhm_m2": 0.0478, "over_the_bulk's": 7.0, "over_the_bare_film's": 0.827, "quanta_with_the_chemical_potential_shifted_by_eV": {"-0.2": 7.13, "-0.1": 6.54, "+0.1": 3.59, "+0.2": 2.86}, "conductivity_over_the_bulk's_if_all_states_had_one_lifetime": 5.02}}, "density_of_states_at_the_chemical_potential_per_eV_and_atom_of_the_conductor": 0.391, "the_bulk's_density_of_states": 0.036, "mean_of_the_two_faces'_work_functions_eV": 6.04, "adsorption_energy_eV_per_atom": -0.82}, "PBEsol+SOC": {"lengths_scaled_by": 0.994, "ballistic_conductance_along": {"[100]": {"in_quanta_of_2e2_over_h_per_nm_of_width": 6.02, "per_area_of_the_cross_section_per_fOhm_m2": 0.411, "the_bulk's_per_fOhm_m2": 0.0333, "over_the_bulk's": 12.4, "over_the_bare_film's": 0.632, "quanta_with_the_chemical_potential_shifted_by_eV": {"-0.2": 8.34, "-0.1": 7.82, "+0.1": 4.51, "+0.2": 4.18}, "conductivity_over_the_bulk's_if_all_states_had_one_lifetime": 12.0}, "[010]": {"in_quanta_of_2e2_over_h_per_nm_of_width": 5.0, "per_area_of_the_cross_section_per_fOhm_m2": 0.342, "the_bulk's_per_fOhm_m2": 0.0333, "over_the_bulk's": 10.3, "over_the_bare_film's": 0.787, "quanta_with_the_chemical_potential_shifted_by_eV": {"-0.2": 7.01, "-0.1": 6.46, "+0.1": 3.8, "+0.2": 3.08}, "conductivity_over_the_bulk's_if_all_states_had_one_lifetime": 9.11}}, "density_of_states_at_the_chemical_potential_per_eV_and_atom_of_the_conductor": 0.402, "the_bulk's_density_of_states": 0.0335}}, "agreement_on_the_conductance_per_area": {"[100]": {"range_across_methods_as_percent_of_their_mean": 7, "it_is": "above the bulk's in every method"}, "[010]": {"range_across_methods_as_percent_of_their_mean": 4, "it_is": "above the bulk's in every method"}}, "inside_the_film": {"about": "In r²SCAN. The shares of the conductance along [100] weigh each state by its projections on the atoms' spheres, which favour d orbitals.", "layers": 8, "spacings_of_the_top_layers_in_the_bulk_and_here_A": [[0.949, 1.17], [1.901, 1.835], [0.949, 0.964]], "the_cover": {"atoms_per_nm2": 9.0, "height_over_the_conductor's_highest_atom_A": 1.03, "bonds_within_1.25_times_its_shortest_A": {"Ta": [1.96, 1.96]}, "percent_of_the_conductance": 9.7}, "percent_of_the_conductance_by_layer_from_the_top": [["Ta", 12.8], ["P", 5.5], ["Ta", 22.6], ["P", 3.2], ["Ta", 17.4], ["P", 2.7], ["Ta", 16.2], ["P", 10.0]]}, "structure_in_r²SCAN": {"repeat_A": [[3.3248, 0.0, 0.0], [0.0, 3.3248, 0.0]], "currents'_directions": {"[100]": [1.0, 0.0, 0.0], "[010]": [0.0, -1.0, 0.0]}, "atoms_A": [["P", 1.678, 0.036, 7.425], ["Ta", 0.015, 1.699, 8.385], ["P", 0.015, 0.036, 10.296], ["Ta", 1.678, 1.699, 11.265], ["P", 0.015, 1.699, 13.159], ["Ta", 1.678, 0.036, 14.123], ["P", 1.678, 1.699, 15.958], ["Ta", 0.015, 0.036, 17.127], ["N", 1.678, 0.036, 18.157]]}, "notes_on_the_results": {"doubts": ["Of the bare film. It has moments in r²SCAN, unlike the bulk in these runs. r²SCAN tends to overestimate a metal's moments, so they may be too large or spurious.", "Of the bare film. The methods differ by over half on the largest moment, which is part of their spread."]}, "run_times": ["r²SCAN relaxation of a bulk crystal, in VASP, 2 runs (4 atoms): 54 to 181 s each on 16 vCPUs (AMD EPYC, Intel Xeon).", "r²SCAN bands of a bulk crystal, in VASP (4 atoms): 4,726 s on 32 vCPUs (Intel Xeon).", "PBEsol relaxation of a bulk crystal, in VASP, 2 runs (4 atoms): 17 to 97 s each on 16 vCPUs (AMD EPYC).", "PBEsol bands of a bulk crystal, in VASP (4 atoms): 1,688 s on 32 vCPUs (Intel Xeon).", "RPBE relaxation of a bulk crystal, in VASP, 2 runs (4 atoms): 16 to 93 s each on 16 vCPUs (AMD EPYC, Intel Xeon).", "RPBE bands of a bulk crystal, in VASP (4 atoms): 1,651 s on 32 vCPUs (Intel Xeon).", "PBEsol bands with spin–orbit coupling of a bulk crystal, in VASP (4 atoms): 15,539 s on 32 vCPUs (Intel Xeon).", "PBEsol relaxation of a film, in VASP, 9 runs (8 to 9 atoms): 58 to 1,689 s each on 16 vCPUs (AMD EPYC, Intel Xeon).", "r²SCAN relaxation of a film, in VASP, 3 runs (8 to 9 atoms): 621 to 864 s each on 16 vCPUs (AMD EPYC).", "r²SCAN single point of a film, in VASP, 6 runs (8 to 9 atoms): 373 to 2,929 s each on 16 vCPUs (AMD EPYC, Intel Xeon).", "r²SCAN bands of a film, in VASP, 2 runs (8 to 9 atoms): 3,509 to 4,953 s each on 16 vCPUs (AMD EPYC, Intel Xeon).", "r²SCAN single point of a bulk crystal, in VASP (4 atoms): 94 s on 16 vCPUs (AMD EPYC).", "PBEsol bands of a film, in VASP, 2 runs (8 to 9 atoms): 1,808 to 2,070 s each on 16 vCPUs (AMD EPYC, Intel Xeon).", "PBEsol single point of a film, in VASP, 2 runs (8 atoms): 493 to 812 s each on 16 vCPUs (AMD EPYC).", "PBEsol single point of a bulk crystal, in VASP (4 atoms): 56 s on 16 vCPUs (Intel Xeon).", "RPBE bands of a film, in VASP, 2 runs (8 to 9 atoms): 877 to 1,409 s each on 16 vCPUs (AMD EPYC).", "RPBE single point of a film, in VASP, 2 runs (8 atoms): 237 to 303 s each on 16 vCPUs (AMD EPYC, Intel Xeon).", "RPBE single point of a bulk crystal, in VASP (4 atoms): 102 s on 16 vCPUs (AMD EPYC).", "PBEsol bands with spin–orbit coupling of a film, in VASP, 2 runs (8 to 9 atoms): 1,782 to 2,009 s each on 16 vCPUs (AMD EPYC).", "PBEsol relaxation of a film, in VASP, which ended unfinished, 2 runs (9 atoms): 1,337 to 1,679 s each on 16 vCPUs (AMD EPYC, Intel Xeon).", "r²SCAN relaxation of a molecule, in VASP, 2 runs (2 atoms): 21 to 35 s each on 16 vCPUs (AMD EPYC).", "r²SCAN single point of a molecule, in VASP (2 atoms): 20 s on 16 vCPUs (AMD EPYC).", "PBEsol relaxation of a molecule, in VASP, 2 runs (2 atoms): 8 to 25 s each on 16 vCPUs (AMD EPYC, Intel Xeon).", "PBEsol single point of a molecule, in VASP (2 atoms): 11 s on 16 vCPUs (AMD EPYC).", "RPBE relaxation of a molecule, in VASP, 2 runs (2 atoms): 7 to 18 s each on 16 vCPUs (AMD EPYC, Intel Xeon).", "RPBE single point of a molecule, in VASP (2 atoms): 19 s on 16 vCPUs (AMD EPYC)."]}